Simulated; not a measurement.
{"formula": "CuP2", "space_group": "P2_1/c", "property": "surface energy and band edges", "of": {"face": "(1 0 0)", "termination": "Cu, with P at 0.53 Å beneath it as cut"}, "method": {"name": "r²SCAN on a slab, with HSE06 for the band edges that are marked so", "program": "dft", "known_error": "In our tests on ten faces, ionisation energies were on average 0.4 eV off in HSE06 and 0.8 in r²SCAN, and up to 1.1 and 1.7 too low (MgO), and seven faces' affinities 0.3 and 0.4 eV off on average, and up to 0.9 and 1.2; the surface energy is untested."}, "notes": ["The cut breaks 11.1 Cu–P (2.38 Å) bonds per nm², besides 5.6 Cu–Cu (2.44 Å) contacts, for the two new faces together.", "The slab is bare and stoichiometric. A learned potential (PET-OMat) chose its cut and starting positions, from which r²SCAN relaxed it, with its middle held. A reconstruction may have been missed."], "values": {"surface_energy_J_per_m2": 0.51, "ionisation_energy_eV": 4.23, "electron_affinity_eV": 3.23, "ionisation_energy_hse06_eV": 4.51, "electron_affinity_hse06_eV": 2.99, "gap_at_face_eV": 1.0, "tensile_surface_stress_averaged_over_directions_N_per_m": -0.8, "outer_atoms_move_out_from_slab_middle_A": {"Cu": -0.28}}, "structure": {"cell": {"a": 5.769, "b": 4.793, "c": 7.506, "beta": 112.53}, "sites": [["Cu", "4e", 0.1459, 0.0398, 0.42], ["P", "4e", 0.2448, 0.7202, 0.6996], ["P", "4e", 0.4072, 0.1164, 0.0807]], "relaxed_in": "r²SCAN", "starting_structure": "a measured one from the Crystallography Open Database", "slab": {"atoms": 36, "thickness_A": 16.0, "surface_cell": {"a": 4.79, "b": 7.51, "gamma": 90.0}}}, "ground_state": {"method": "r²SCAN", "program": "dft", "energy_above_hull_meV_per_atom": 0, "magnetic_order": "none"}, "notes_on_the_results": {"notes": ["The remaining notes are on the crystal's structure and ground state.", "At its size, the gap in r²SCAN is typically 20 to 40% too narrow, by our tests, and can be under half the real one."]}, "run_times": {"this_property": ["The learned potential PET-OMat, first guess at the structure, which DFT may not use (12 atoms): 8 s on 4 vCPUs (Intel Xeon).", "The learned potential PET-OMat, screening and relaxations of candidate slabs, 3 runs (at most 128 atoms): from 59 s (1 face) to 5.2 min (12 faces) on 16 vCPUs (AMD EPYC), summing to 7.2 min.", "r²SCAN relaxation in a fixed cell, 9 runs (cell with vacuum): from 13 s (24 atoms, 12 k-points, 5 steps) to 59 s (36 atoms, 40 k-points, 7 steps) on 16 vCPUs, summing to 4.1 min.", "r²SCAN single point, 4 runs: from 11 s (12 atoms, 75 k-points) to 21 s (24 atoms, 15 k-points, cell with vacuum) on 4 vCPUs (AMD EPYC), summing to 65 s.", "r²SCAN single point, 9 runs: from 10 s (36 atoms, 15 k-points, cell with vacuum) to 71 s (36 atoms, 120 k-points, cell with vacuum) on 16 vCPUs (AMD EPYC), summing to 5.1 min.", "r²SCAN single point with band energies (36 atoms, 15 k-points, bands at 22 k-points, cell with vacuum): 35 s on 16 vCPUs (AMD EPYC).", "r²SCAN single point with band energies, 2 runs (12 atoms, bands at 1 k-point): 8 s (50 k-points) and 11 s (80 k-points) on 4 vCPUs (AMD EPYC).", "HSE06 single point with band energies (12 atoms, 80 k-points, bands at 9 k-points): 40 s on 16 vCPUs (AMD EPYC).", "HSE06 single point, 2 runs (24 atoms, cell with vacuum): 2.2 min (6 k-points) and 14 min (20 k-points) on 16 vCPUs (AMD EPYC).", "Together these used 9.2 vCPU-hours.", "These runs were for 4 cuts of its faces together."]}}